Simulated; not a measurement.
{"formula": "CaScPd2", "space_group": "P4/mmm", "property": "orbital make-up of the electronic states", "method": {"name": "r²SCAN, with Löwdin's projections of the states", "program": "our DFT code", "known_error": "In our tests on 61 crystals, our DFT code and VASP agreed within 0.05 eV on a centre and 1 point on a share nine times in ten, but another choice of orbitals often changes a share by 10 to 60% of itself, and typically moves a centre by 0.1 eV, or by 0.3 for an early metal's d and 0.7 for a metal's p."}, "notes": ["Our DFT code projects the states on free atoms' orbitals, made orthogonal by Löwdin's method, and our own script averages over energy, so counts and shares are approximate.", "A shell's centre is the mean energy of the middle 80% of its filled states, over all its element's atoms, and its marks are the means around their 10% and 90% points. Its count includes its share of the bonds, so a formally empty shell has one too.", "Energies are from the Fermi level, and states are counted down to −12 eV, or −17 for Sc 3d. A shell may have gaps between its marks, so its centre is a mean and needn't be a level. Weight in a distant band can pull a mark far out, and the centre too.", "Densities of states are of both spins, and are converged to about 5%, except beside narrow peaks and in dips. Those at the Fermi level are averaged over about 0.1 eV, so beside a steep edge they take in its tail.", "The rest of the states lies in shells that aren't named, such as most elements' outer s, or in no orbital, as between the atoms. Most metals' empty p shells aren't projected on, so their neighbours' counts and shares take in part of that weight.", "The empty d shell of Ca is projected on for the shares, and not for the counts.", "The d shells of Ca and Sc are wide enough to take in part of the neighbours' states, so their weight in the filled states and at the Fermi level can be too high."], "structure": {"cell": {"a": 3.358, "c": 7.001}, "sites": [["Ca", "1a", 0, 0, 0], ["Sc", "1b", 0, 0, 0.5], ["Pd", "2h", 0.5, 0.5, 0.2863]], "relaxed_in": "r²SCAN", "starting_structure": "a calculated one from the Alexandria database"}, "values": {"filled_shells": {"Sc 3d": {"electrons_per_atom": 1.8, "centre_eV": -2.48, "lower_mark_eV": -4.2, "upper_mark_eV": -0.2}, "Pd 4d": {"electrons_per_atom": 9.5, "centre_eV": -3.31, "lower_mark_eV": -4.2, "upper_mark_eV": -2.3}}, "states_at_the_fermi_level_per_eV_per_atom": 0.53, "mean_states_per_eV_per_atom_in_ranges_from_the_fermi_level": {"−1.5 to 0 eV": 0.41, "−0.3 to 0 eV": 0.48, "0 to 0.3 eV": 0.59, "0 to 1.5 eV": 0.74}, "shares_at_the_fermi_level_percent": {"Sc 3d": 36, "Ca 3d": 19, "Pd 4d": 12, "the rest": 33}, "states_at_the_fermi_level_per_eV_per_atom_of_its_element": {"Ca 3d": 0.4, "Sc 3d": 0.75, "Pd 4d": 0.13}}, "ground_state": {"method": "r²SCAN", "program": "our DFT code", "energy_above_hull_meV_per_atom": 0, "magnetic_order": "none"}, "notes_on_the_results": {"notes": ["Within 1.5 eV of the Fermi level the density of states, per eV and atom and averaged over about 0.1 eV, is highest (1.22) at +1.45 eV. Within 1.5 eV of the Fermi level it is lowest (0.32) at −0.50 eV."]}, "run_times": {"this_property": ["Our DFT code, r²SCAN single point with density of states, 2 runs (4 atoms, 605 k-points, 4,000-point k-mesh for the density of states): 22 to 23 s each on 4 vCPUs (AMD EPYC).", "Of these, the runs added for the analysis of the shells (methods run: r²SCAN) used 92 vCPU-seconds.", "Of these, the runs added for the analysis of the Fermi level (methods run: r²SCAN) used 88 vCPU-seconds.", "A calculation may also rest on runs that weren't added for it."]}}